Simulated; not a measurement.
{"formula": "In4GeSb2Te", "space_group": "I-42m", "property": "quasiparticle band gap", "method": {"name": "G₀W₀ from HSE06, without phonons or spin–orbit coupling", "program": "dft", "known_error": "In our tests on six crystals whose gaps in r²SCAN are too narrow to start from, G₀W₀ from HSE06 without spin–orbit coupling was 0.1 to 0.5 eV wider than the measured gap."}, "notes": ["Spin–orbit coupling on In, Sb and Te can narrow the gap by tenths of an eV or more where their p or d states form a band edge, above all a degenerate one.", "The DFT code gives the quasiparticle levels, and our own scripts extrapolate them in plane waves and k-points and interpolate them onto a denser mesh of k-points."], "structure": {"cell": {"a": 6.442, "c": 12.903}, "sites": [["In", "8i", 0.2283, 0.2283, 0.1225], ["Ge", "2a", 0, 0, 0], ["Sb", "4d", 0, 0.5, 0.25], ["Te", "2b", 0, 0, 0.5]], "relaxed_in": "r²SCAN+rVV10", "starting_structure": "a calculated one from the Materials Project"}, "values": {"band_gap_eV": 0.42, "gap_type": "direct", "valence_top_at": "Γ", "conduction_bottom_at": "Γ", "least_direct_gap_eV": 0.42, "numerical_error_eV": 0.06, "quasiparticle_weight_at_valence_top": 0.75, "quasiparticle_weight_at_conduction_bottom": 0.76, "gap_between_the_same_states_in_HSE06_eV": 0.39, "gap_between_the_same_states_with_bare_exchange_eV": 4.4, "band_gap_with_spin_orbit_eV": null}, "ground_state": {"method": "r²SCAN+rVV10", "program": "dft", "energy_above_hull_meV_per_atom": 6, "band_gap_eV": 0.14, "band_gap_with_spin_orbit_eV": 0.0, "magnetic_order": "none"}, "notes_on_the_results": {"notes": ["On 75 k-points, with the screening and the empty bands cut off at 100 eV, G₀W₀'s gap is an unconverged 0.50 eV. Extrapolating the mesh, from 27 and 75 points, changes that by +0.03 eV. Extrapolating the basis, by runs with harder PAW files and cutoffs of up to 260 eV on a coarser mesh, and by a remainder that is fitted to higher cutoffs in small cells, changes it by −0.10 eV. The numerical error is about ±0.06 eV, mostly from the basis.", "The gap with spin–orbit coupling isn't given as a value. The coupling leaves r²SCAN with little or no gap. Adding its shifts all the same would leave 0.27 eV, which may be far out."]}, "run_times": {"this_property": ["G₀W₀@HSE06 quasiparticle energies with their ground state, 4 runs (8 atoms): from 27 s (4 k-points, 732 bands, 105 eV screening cutoff) to 2.3 min (4 k-points, 2,626 bands, 260 eV screening cutoff) on 16 vCPUs (AMD EPYC), summing to 4.2 min.", "G₀W₀@HSE06 quasiparticle energies with their ground state (8 atoms, 75 k-points, 664 bands, 100 eV screening cutoff): 55 s on 60 vCPUs (Intel Xeon).", "G₀W₀@HSE06 quasiparticle energies with their ground state (8 atoms, 4 k-points, 664 bands, 100 eV screening cutoff): 36 s on 4 vCPUs (AMD EPYC).", "r²SCAN+rVV10 single point with band energies, 2 runs (8 atoms, 5×5×5 k-mesh): 11 s (bands at 2 k-points) and 16 s (bands at 15 k-points) on 4 vCPUs (AMD EPYC).", "r²SCAN single point, 2 runs (8 atoms): 9 s (32 k-points) and 13 s (147 k-points) on 4 vCPUs (AMD EPYC).", "r²SCAN single point with band energies, 4 runs (8 atoms, 5×5×5 k-mesh): from 13 s (bands at 10 k-points) to 23 s (bands at 61 k-points) on 4 vCPUs (AMD EPYC), summing to 64 s.", "r²SCAN+SOC single point with band energies (8 atoms, 75 k-points, with a search for the band edges over many further k-points): 25 s on 16 vCPUs (AMD EPYC).", "r²SCAN single point with band energies (8 atoms, 5×5×5 k-mesh, bands at 2 k-points): 14 s on 4 vCPUs (AMD EPYC).", "Together these used 2.3 vCPU-hours."]}}